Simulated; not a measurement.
{"formula": "Sb11S18", "space_group": "P1", "property": "relaxed structure and formation energy", "method": {"name": "r²SCAN+rVV10", "program": "dft"}, "notes": ["The values with spin–orbit coupling rest on a further run, with no atom moved. All the others leave it out.", "The hull is built from a list of measured and predicted phases of these elements, in the same method. Most of those were relaxed by a learned potential and then loosely by DFT, which in a few left the potential's cell as it was.", "The states at the Fermi level are averaged over about 0.1 eV.", "A label such as Sb1 counts that element's sites, in the structure's order.", "The formation energy is relative to rhombohedral Sb and orthorhombic S₈.", "Our list of phases has no other structure of this formula, so none was compared."], "caution": "Some of these results are doubtful; see the notes after them.", "values": {"formation_energy_eV_per_atom": -0.218, "energy_above_hull_meV_per_atom": 84, "cohesive_energy_eV_per_atom": 3.19, "band_gap_eV": 0.0, "states_at_fermi_level_per_eV_per_atom": 0.2, "unenhanced_sommerfeld_coefficient_mJ_per_K2_per_mol_of_atoms": 0.46, "density_g_per_cm3": 4.32, "volume_Å3_per_atom": 25.38, "magnetic_order": "none", "formation_energy_with_spin_orbit_eV_per_atom": -0.209, "band_gap_with_spin_orbit_eV": 0.0, "states_at_fermi_level_with_spin_orbit_per_eV_per_atom": 0.2, "dimensions_of_bonding": 3, "is_polar": true, "nearest_neighbours_Å": {"Sb–S": 2.36}, "neighbours": {"Sb1": "5 S at 2.44 to 2.90 Å [SbS₅ square pyramid; 1 more S at 3.38 Å]", "Sb2, Sb9 and Sb10": "6 S (3 at 2.48 to 2.59 and 3 at 2.94 to 3.25 Å)", "Sb3 and Sb4": "5 S at 2.52 to 3.11 Å [1 more S at 3.46 to 3.56 Å]", "Sb5": "5 S at 2.36 to 2.70 Å [distorted SbS₅ square pyramid]", "Sb6": "5 S (3 at 2.47 to 2.56 and 2 at 3.18 to 3.20 Å) [SbS₃ trigonal pyramid; 1 more S at 3.45 Å]", "Sb7 and Sb11": "6 S at 2.47 to 3.19 Å", "Sb8": "6 S at 2.54 to 2.98 Å [SbS₆ octahedron, uneven bonds, angles 82 to 99°]", "S1": "3 Sb (1 at 2.53, 1 at 2.56 and 1 at 2.70 Å)", "S2": "5 Sb (1 at 2.50 and 4 at 2.80 to 3.25 Å)", "S3 and S5": "4 Sb at 2.54 to 3.10 Å", "S4": "4 Sb (2 at 2.52 to 2.58 and 2 at 3.18 to 3.19 Å, the nearest two 97° apart)", "S6": "3 Sb (1 at 2.36, 1 at 2.72 and 1 at 2.87 Å)", "S7 and S9": "3 Sb (2 at 2.47 to 2.53 and 1 at 3.11 to 3.18 Å, the nearest two 95 to 114° apart)", "S8, S14 and S15": "2 Sb at 2.39 to 2.56 Å (97 to 100° apart)", "S10, S11 and S16": "3 Sb at 2.49 to 2.86 Å", "S12": "5 Sb (2 at 2.58 to 2.63 and 3 at 2.99 to 3.19 Å, the nearest two 95° apart)", "S13": "6 Sb at 2.54 to 3.18 Å", "S17": "3 Sb (1 at 2.47, 1 at 2.55 and 1 at 3.01 Å, the nearest two 107° apart)", "S18": "3 Sb (1 at 2.48, 1 at 2.52 and 1 at 3.20 Å, the nearest two 93° apart)"}, "shortest_distances_of_other_pairs_Å": {"Sb–Sb": 3.62}, "lowest_mixture_of_other_formulas": [{"formula": "Sb2S3", "space_group": "Pnma", "share_of_atoms": 0.948, "formation_energy_eV_per_atom": -0.319, "structure_is_from": "the Materials Project"}, {"formula": "S", "share_of_atoms": 0.052}], "energy_above_that_mixture_meV_per_atom": 84}, "structure": {"cell": {"a": 6.642, "b": 7.938, "c": 15.175, "alpha": 75.82, "beta": 80.99, "gamma": 72.3}, "sites": [["Sb", "1a", 0, 0, 0], ["Sb", "1a", 0.0157, 0.518, -0.0094], ["Sb", "1a", 0.2583, 0.2146, 0.4575], ["Sb", "1a", 0.2157, 0.7349, 0.4502], ["Sb", "1a", 0.3163, 0.3892, 0.6568], ["Sb", "1a", 0.246, 0.9301, 0.688], ["Sb", "1a", 0.4369, 0.5812, 0.1463], ["Sb", "1a", 0.4436, 0.1043, 0.1249], ["Sb", "1a", 0.6301, 0.4163, 0.868], ["Sb", "1a", 0.8664, 0.1627, 0.2769], ["Sb", "1a", 0.8791, 0.6877, 0.2615], ["S", "1a", 0.04, 0.2455, 0.6084], ["S", "1a", 0.1744, 0.4006, 0.1947], ["S", "1a", 0.1759, 0.8568, 0.2107], ["S", "1a", 0.262, 0.717, 0.9505], ["S", "1a", 0.2864, 0.2264, 0.9646], ["S", "1a", 0.5019, 0.3851, 0.5109], ["S", "1a", 0.4652, 0.9093, 0.5419], ["S", "1a", 0.4452, 0.0974, 0.752], ["S", "1a", 0.556, 0.5318, 0.7053], ["S", "1a", 0.5953, 0.4648, 0.3002], ["S", "1a", 0.6, 0.9885, 0.3005], ["S", "1a", 0.7037, 0.8337, 0.0649], ["S", "1a", 0.7087, 0.2893, 0.0777], ["S", "1a", 0.8984, 0.5922, 0.8351], ["S", "1a", 0.8748, 0.1189, 0.848], ["S", "1a", 0.9403, 0.0603, 0.4413], ["S", "1a", 0.9467, 0.5847, 0.424], ["S", "1a", 1.0464, 0.6809, 0.6116]], "relaxed_in": "r²SCAN+rVV10", "before_relaxation": {"source": "a calculated one from the Materials Project", "space_group": "P1", "cell": {"a": 6.862, "b": 7.733, "c": 15.426, "alpha": 75.77, "beta": 81.2, "gamma": 73.49}, "sites": [["Sb", "1a", 0, 0, 0], ["Sb", "1a", 0.0021, 0.4979, 0.0015], ["Sb", "1a", 0.2008, 0.2159, 0.4655], ["Sb", "1a", 0.2112, 0.7091, 0.4723], ["Sb", "1a", 0.2403, 0.3384, 0.6882], ["Sb", "1a", 0.2425, 0.8587, 0.6892], ["Sb", "1a", 0.4323, 0.5736, 0.147], ["Sb", "1a", 0.439, 0.0686, 0.1437], ["Sb", "1a", 0.6056, 0.4077, 0.8805], ["Sb", "1a", 0.8644, 0.1491, 0.2758], ["Sb", "1a", 0.8698, 0.6485, 0.2724], ["S", "1a", 0.0034, 0.1933, 0.6175], ["S", "1a", 0.1595, 0.3652, 0.2072], ["S", "1a", 0.1627, 0.8575, 0.2056], ["S", "1a", 0.2511, 0.7044, 0.9558], ["S", "1a", 0.2659, 0.2005, 0.967], ["S", "1a", 0.4351, 0.3738, 0.5389], ["S", "1a", 0.4352, 0.8692, 0.5397], ["S", "1a", 0.4721, 0.0186, 0.7357], ["S", "1a", 0.5167, 0.5103, 0.7212], ["S", "1a", 0.5842, 0.4584, 0.301], ["S", "1a", 0.5885, 0.9586, 0.3026], ["S", "1a", 0.6951, 0.7906, 0.0844], ["S", "1a", 0.7022, 0.2798, 0.0819], ["S", "1a", 0.8576, 0.6001, 0.8534], ["S", "1a", 0.8591, 0.115, 0.852], ["S", "1a", 0.9154, 0.0562, 0.4378], ["S", "1a", 0.9177, 0.5488, 0.4357], ["S", "1a", 0.9973, 0.6931, 0.6163]]}}, "notes_on_the_results": {"notes": ["DFT reaches this structure both by itself and after a learned potential has taken the relaxation's first steps. No distortion of lower symmetry was looked for, except any that an order of spins or orbitals brings, so the crystal may be unstable against one.", "The crystal's relaxation moved far from the starting structure.", "Through its 5 to 6 S, each Sb shares edges with 4 to 9 Sb, and corners with 1 to 8 Sb (Sb–S–Sb 91 to 179°).", "No moments survive from a start with parallel spins. The first, coarse run had moments, which died in the relaxation.", "Its Fermi level lies about 0.8 eV below a gap of about 0.5 eV, with 3 holes between them for every 29 atoms."], "on_the_method": {"known_error": "On compounds with a large volume per atom in our tests, it missed measured formation enthalpies by 0.06 eV per atom and volumes by 1.7% on average. Its competing phases and elements may have used any of our builds. Put on one zero, their energies agreed within 0.13 meV per atom in nine of ten, but about one magnetic run in fifty ended in another state."}}, "run_times": {"relaxation_and_ground_state": ["The learned potential PET-MAD, first guess at the structure, which DFT may not use (29 atoms): 12 s on 4 vCPUs (Intel Xeon).", "r²SCAN+rVV10 single point, 5 runs (29 atoms): from 24 s (48 k-points, light settings) to 92 s (144 k-points) on 16 vCPUs (AMD EPYC), summing to 4.0 min.", "r²SCAN+rVV10 relaxation, 5 runs (29 atoms, spin-polarised): from 2.1 min (24 k-points, 9 steps) to 8.7 min (60 k-points, 19 steps) on 16 vCPUs (AMD EPYC), summing to 32 min.", "r²SCAN+rVV10 single point (29 atoms, 144 k-points, spin-polarised): 3.1 min on 16 vCPUs (AMD EPYC).", "r²SCAN+rVV10 single point with band energies (29 atoms, 72 k-points, bands at 164 k-points): 2.9 min on 16 vCPUs (AMD EPYC).", "r²SCAN+rVV10 single point with density of states (29 atoms, 30 k-points, 240-point k-mesh for the density of states): 83 s on 16 vCPUs (AMD EPYC).", "r²SCAN+rVV10+SOC single point with density of states (29 atoms, 30 k-points, 240-point k-mesh for the density of states): 4.2 min on 16 vCPUs (AMD EPYC).", "Together these used 13 vCPU-hours."]}}